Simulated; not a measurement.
{"formula": "HfRuAl3", "space_group": "Pm-3m", "property": "Mössbauer parameters", "of": {"nucleus": "99Ru"}, "method": {"name": "r²SCAN", "program": "dft", "known_error": "In our tests its isomer shifts missed 11 measured ones by 0.06 mm/s on average, of a range of 1.9."}, "notes": ["The parameters are for atoms at rest. Velocities are for the γ ray of 89.4 keV. The coupling is eQVzz, for the excited level's tabulated quadrupole moment Q of +231 mb (Stone, IAEA, INDC(NDS)-0833, 2021).", "The isomer shift is against Ru metal, from the density at the nucleus by a straight line that is fitted to the measured shifts of 11 sites. Four of those are complex ions, which we calculated in salts of our own choice. We haven't compared this nucleus's calculated couplings with measured ones.", "Spin–orbit coupling is left out, which can move the gradients at and beside Hf. In our tests it moved some heavy elements' by next to nothing, and Bi's in Bi₂Se₃ by over half."], "values": {"sites": {"Ru": {"isomer_shift_mm_per_s": -0.27, "quadrupole_coupling_mm_per_s": 0.22, "Vzz_1e21_V_per_m2": 2.79, "asymmetry": 0, "Vzz_axis": "along ⟨100⟩"}}}, "structure": {"cell": {"a": 6.224}, "sites": [["Hf", "3c", 0, 0.5, 0.5], ["Ru", "3d", 0.5, 0, 0], ["Al", "1b", 0.5, 0.5, 0.5], ["Al", "8g", 0.2135, 0.2135, 0.2135]], "relaxed_in": "r²SCAN", "starting_structure": "a calculated one from the Alexandria database"}, "ground_state": {"method": "r²SCAN", "program": "dft", "energy_above_hull_meV_per_atom": 98, "magnetic_order": "none"}, "notes_on_the_results": {"notes": ["By Löwdin's projections, Ru's d orbitals hold 7.62 electrons, and dxy + dx²−y² − (dxz + dyz)/2 − dz² is +0.07, with z along the axis of Vzz. These counts move charge from anions to cations, so they compare only between sites with like neighbours, and to about 0.03 electron. A positive imbalance makes Vzz more positive, but uneven p orbitals, which aren't counted, often outweigh it."]}, "run_times": {"this_property": ["r²SCAN single point with electric field gradients, 2 runs (15 atoms): 28 s (500 k-points) and 39 s (864 k-points) on 4 vCPUs (Intel Xeon).", "r²SCAN single point (15 atoms, 500 k-points): 39 s on 4 vCPUs (Intel Xeon).", "Together these used 7.1 vCPU-minutes."]}}